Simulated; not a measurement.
{"formula": "Pb5ZrTi4O15", "space_group": "Cmm2", "property": "surface energy and band edges", "of": {"face": "(1 5 0)", "terminations": ["Pb5O5, with ZrTi4O10 at 1.95 Å beneath it as cut", "ZrTi4O10, with Pb5O5 at 1.95 Å beneath it as cut"]}, "method": {"name": "r²SCAN on a slab, with HSE06 for the band edges that are marked so", "program": "dft", "known_error": "In our tests on ten faces, ionisation energies were on average 0.4 eV off in HSE06 and 0.8 in r²SCAN, and up to 1.1 and 1.7 too low (MgO), and seven faces' affinities 0.3 and 0.4 eV off on average, and up to 0.9 and 1.2; the surface energy is untested."}, "notes": ["The slab's two sides differ, so its energy and stress are their means, and any pair of numbers is in the order of the terminations.", "The slab is bare and stoichiometric. A learned potential (PET-OMat) chose its cut and starting positions, from which r²SCAN relaxed it, with its middle held. A reconstruction may have been missed.", "The remaining notes are on the crystal's structure and ground state.", "The gap in r²SCAN is typically 20 to 30% too narrow, by our tests."], "caution": "Some of these results are doubtful; see the notes after them.", "structure": {"cell": {"a": 5.526, "b": 27.645, "c": 4.381}, "sites": [["Pb", "2a", 0, 0, 0], ["Pb", "4e", 0, 0.2004, -0.0056], ["Pb", "4e", 0, 0.3974, 0.9962], ["Zr", "2b", 0, 0.5, 0.4433], ["Ti", "4e", 0, 0.1025, 0.4478], ["Ti", "4e", 0, 0.2991, 0.4461], ["O", "2b", 0, 0.5, 0.8924], ["O", "4c", 0.25, 0.25, 0.3507], ["O", "4e", 0, 0.103, 0.8459], ["O", "4e", 0, 0.2997, 0.8443], ["O", "8f", 0.2403, 0.0529, 0.3517], ["O", "8f", 0.2484, 0.3485, 0.3477]], "relaxed_in": "r²SCAN", "starting_structure": "a calculated one from the Materials Project", "slab": {"atoms": 125, "thickness_A": 19.5, "surface_cell": {"a": 4.38, "b": 19.54, "gamma": 90.0}}}, "values": {"mean_surface_energy_J_per_m2": 0.86, "ionisation_energy_eV": [4.85, 5.55], "electron_affinity_eV": [2.55, 3.25], "ionisation_energy_hse06_eV": [5.19, 5.89], "electron_affinity_hse06_eV": [1.98, 2.69], "mean_tensile_surface_stress_averaged_over_directions_N_per_m": 1.7, "outer_atoms_move_out_from_slab_middle_A": [{"O": -0.06, "Pb": -0.07}, {"O": {"least": -0.15, "greatest": 0.27}, "Ti": -0.14, "Zr": -0.01}]}, "ground_state": {"method": "r²SCAN", "program": "dft", "energy_above_hull_meV_per_atom": 10, "magnetic_order": "none"}, "notes_on_the_results": {"notes": ["The surface stress isn't converged with thickness: a thinner slab gives 2.0 N/m.", "The cut breaks 16.4 Pb–O (2.47 to 2.87 Å), 4.7 Ti–O (1.96 to 1.99 Å) and 1.2 Zr–O (2.09 Å) bonds per nm², besides 1.2 Pb–O (2.93 Å) contacts, for the two new faces together.", "The values leave out spin–orbit coupling, which takes the crystal's gap from 2.30 to 2.27 eV, and can move both band edges."]}, "run_times": {"this_property": ["The learned potential PET-OMat, first guess at the structure, which DFT may not use (25 atoms): 8 s on 4 vCPUs (Intel Xeon).", "The learned potential PET-OMat, screening and relaxations of candidate slabs, 3 runs (at most 128 atoms): from 87 s (1 face) to 12 min (14 faces) on 16 vCPUs (AMD EPYC), summing to 16 min.", "r²SCAN single point, 18 runs: from 17 s (75 atoms, 3 k-points, cell with vacuum) to 12 min (125 atoms, 52 k-points, cell with vacuum) on 16 vCPUs (AMD EPYC), summing to 53 min.", "r²SCAN single point, 5 runs (25 atoms): from 24 s (9 k-points, cell with vacuum) to 41 s (70 k-points) on 4 vCPUs (AMD EPYC), summing to 2.6 min.", "r²SCAN relaxation in a fixed cell, 8 runs (cell with vacuum): from 11 s (25 atoms, 12 k-points, 8 steps) to 3.2 min (125 atoms, 4 k-points, 10 steps) on 16 vCPUs (AMD EPYC), summing to 11 min.", "r²SCAN single point with band energies, 4 runs (cell with vacuum): from 73 s (50 atoms, 20 k-points, bands at 46 k-points) to 5.2 min (125 atoms, 10 k-points, bands at 26 k-points) on 16 vCPUs (AMD EPYC), summing to 14 min.", "r²SCAN single point with band energies, 2 runs (25 atoms, bands at 1 k-point): 20 s (32 k-points) and 21 s (30 k-points) on 4 vCPUs (AMD EPYC).", "HSE06 single point with band energies (25 atoms, 30 k-points, bands at 4 k-points): 47 s on 16 vCPUs (AMD EPYC).", "HSE06 single point, 3 runs (cell with vacuum): from 30 s (25 atoms, 9 k-points) to 2.0 min (75 atoms, 3 k-points) on 16 vCPUs (AMD EPYC), summing to 4.4 min.", "Together these used 27 vCPU-hours.", "These runs were for 5 cuts of its faces together."]}}